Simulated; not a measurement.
{"formula": "CsTaN2", "space_group": "Fd-3m", "property": "effective masses", "method": {"name": "r²SCAN without spin–orbit coupling or phonons, as the bare bands' conductivity masses, averaged over each edge's carriers at 300 K", "program": "The DFT code and BoltzTraP2 26.3.1", "known_error": "In our tests against HSE06 with spin–orbit coupling, r²SCAN's mean masses were 8% off for the electrons of 12 semiconductors and 13% off for the holes of nine, which were mostly too light."}, "notes": ["The distance to the next band is the least at one k-point, among the states within 0.1 eV of the edge.", "Spin–orbit coupling on its heavy atoms can change the masses markedly.", "The remaining notes are on the crystal's structure and ground state.", "The gap in r²SCAN is typically 20 to 30% too narrow, by our tests."], "structure": {"origin_choice": 2, "cell": {"a": 8.885}, "sites": [["Cs", "8a", 0.125, 0.125, 0.125], ["Ta", "8b", 0.375, 0.375, 0.375], ["N", "16d", 0.5, 0.5, 0.5]], "relaxed_in": "r²SCAN", "starting_structure": "a calculated one from the Open Quantum Materials Database"}, "values": {"electron_mass_mₑ": 0.48, "electron_density_of_states_mass_mₑ": 0.77, "effective_density_of_conduction_states_at_300_K_per_cm3": 1.7e+19, "conduction_bottom_at": "Γ", "distance_to_the_next_conduction_band_eV": 0.0, "hole_mass_mₑ": 0.58, "hole_density_of_states_mass_mₑ": 4.3, "effective_density_of_valence_states_at_300_K_per_cm3": 2.3e+20, "valence_top_at": "L", "distance_to_the_next_valence_band_eV": 0.0}, "ground_state": {"method": "r²SCAN", "program": "dft", "energy_above_hull_meV_per_atom": 0, "magnetic_order": "none"}, "notes_on_the_results": {"notes": ["Two bands meet at the conduction bottom, to within 5 meV."]}, "run_times": {"this_property": ["r²SCAN single point with band energies, 3 runs (8 atoms, 4×4×4 k-mesh): from 6 s (bands at 1 k-point) to 30 s (bands at 84 k-points) on 4 vCPUs (Intel Xeon), summing to 53 s.", "r²SCAN single point with band energies, 4 runs (8 atoms, 4×4×4 k-mesh): from 7 s (bands at 244 k-points) to 20 s (bands at 174 k-points) on 16 vCPUs (Intel Xeon), summing to 47 s.", "BoltzTraP2, band interpolation and Boltzmann transport (8 atoms, 5 bands, 498 irreducible k-points): 15 s on 4 vCPUs (AMD EPYC).", "Together these used 17 vCPU-minutes."]}}